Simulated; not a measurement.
{"formula": "LiAu3", "space_group": "Pm-3m", "property": "orbital make-up of the electronic states", "method": {"name": "r²SCAN, with Löwdin's projections of the states", "program": "our DFT code", "known_error": "In our tests on 61 crystals, our DFT code and VASP agreed within 0.05 eV on a centre and 1 point on a share nine times in ten, but another choice of orbitals often changes a share by 10 to 60% of itself, and typically moves a centre by 0.1 eV, or by 0.3 for an early metal's d and 0.7 for a metal's p."}, "notes": ["Our DFT code projects the states on free atoms' orbitals, made orthogonal by Löwdin's method, and our own script averages over energy, so counts and shares are approximate.", "A shell's centre is the mean energy of the middle 80% of its filled states, over all its element's atoms, and its marks are the means around their 10% and 90% points. Its count includes its share of the bonds, so a formally empty shell has one too.", "Energies are from the Fermi level, and states are counted down to −12 eV. A shell may have gaps between its marks, so its centre is a mean and needn't be a level. Weight in a distant band can pull a mark far out, and the centre too.", "Densities of states are of both spins, and are converged to about 5%, except beside narrow peaks and in dips. Those at the Fermi level are averaged over about 0.1 eV, so beside a steep edge they take in its tail.", "These states are calculated without spin–orbit coupling, which would split Au 5d."], "caution": "Some of these results are doubtful; see the notes after them.", "structure": {"cell": {"a": 4.024}, "sites": [["Li", "1a", 0, 0, 0], ["Au", "3c", 0, 0.5, 0.5]], "relaxed_in": "r²SCAN", "starting_structure": "a measured one from the Crystallography Open Database"}, "values": {"filled_shells": {"Au 5d": {"electrons_per_atom": 9.8, "centre_eV": -4.61, "lower_mark_eV": -6.4, "upper_mark_eV": -2.7}}, "states_at_the_fermi_level_per_eV_per_atom": 0.29, "mean_states_per_eV_per_atom_in_ranges_from_the_fermi_level": {"−1.5 to 0 eV": 0.22, "−0.3 to 0 eV": 0.22, "0 to 0.3 eV": 0.28, "0 to 1.5 eV": 0.27}, "shares_at_the_fermi_level_percent": {"Au 5d": 29, "the rest": 71}, "states_at_the_fermi_level_per_eV_per_atom_of_its_element": {"Au 5d": 0.11}}, "ground_state": {"method": "r²SCAN", "program": "our DFT code", "energy_above_hull_meV_per_atom": 0, "magnetic_order": "none"}, "notes_on_the_results": {"notes": ["Within 1.5 eV of the Fermi level the density of states, per eV and atom and averaged over about 0.1 eV, is highest (0.29) at the Fermi level. Within 1.5 eV of the Fermi level it is lowest (0.14) at −0.35 eV.", "The rest of the states lies in shells that aren't named, such as most elements' outer s, or in no orbital, as between the atoms. At the Fermi level it is so large that the named shells are a poor description. Most metals' empty p shells aren't projected on, so their neighbours' counts and shares take in part of that weight."]}, "run_times": {"this_property": ["Our DFT code, r²SCAN single point with density of states (4 atoms, 9×9×9 k-mesh, 16×16×16 k-mesh for the density of states): 4 s on 4 vCPUs (AMD EPYC)."]}}